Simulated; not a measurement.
{"film": "amorphous In₂O₃", "defect": "one added H", "method": "Plane-wave PAW DFT in VASP 6.6.1, with the potentials In_d, Ga_d_GW, Zn, O and H, at 450 eV, in a periodic amorphous cell of about 72 metal atoms, made self-consistent at the one k-point (¼, ¼, ¼). Each run begins with a rough one in PBEsol, which in a charged cell gives a BRMIX warning, as it starts from neutral atoms. Every run is a single point at a structure that r²SCAN relaxed in our DFT code, in a cell that a learned potential had quenched. A defect's structure is a minimum from a search about one site. It needn't be the lowest there, nor its charge the stable one. The cell has one defect for about 100 O, and a uniform background cancels any charge. Its O are matched to the perfect film's by the least movement, which also names any vacant site, and a distance from the defect is from the nearest of that site and its H. r²SCAN and LAK are meta-GGAs, and HSE06 is a screened hybrid. A shift is a core electron's binding energy, as XPS sees it, less its element's mean in the perfect cell. An initial-state shift has no hole, and is that of the depth of r²SCAN's 1s level, for the metals too. A shift with the hole comes from the cost in total energy of taking an electron from one atom's O 1s, In 3d, Ga 2p or Zn 2p shell and out of the cell, while the valence electrons relax, without spin, and the atoms and the other core electrons are held. That cost less the 1s level's depth is set against its mean over eight O, or two atoms of that metal, drawn at random from the perfect cell, and the difference is added to the initial-state shift. A defect's cell is aligned with the perfect one on the levels of the half of the atoms that lie furthest from the defect. The atoms described are any hydroxyl's O, the nearest metal to any H on metal and, where electrons are trapped, the nearby metal or pair of metals whose spheres gain most s electrons in r²SCAN. Beside an H, those must also match the metals that hold the electrons in our DFT code. If that leaves no O or no metal, the most changed one is added, which is that within 4 Å whose 1s level the defect moves most, up or down. In, Ga and Zn count as bonded to O within 2.65, 2.35 and 2.5 Å, and to H within 2.45, 2.2 and 2.25, and H to O within 1.3.", "film's_making": "The film is modelled by 7 cubic, periodic and stoichiometric cells of 180 atoms, with no surface and no hydrogen of their own. A learned potential cooled each from a melt, at 30 K/ps from 1,900 to 700 K, at no pressure. Most compositions were cooled more slowly, but those like this one then tend to crystallise. 5 more of this film's cells were dropped for beginning to crystallise. r²SCAN relaxed the cells to zero pressure, though a cube keeps a shear stress of about 1 GPa, and aged them: it put a vacancy (neutral, and +2) or a proton at each O, or a hydride beside each metal atom, relaxed, undid that and relaxed again, and kept any form that was over 0.04 eV lower with no O–O or metal–metal bond. A wider search can still find lower ones. A sputtered or ALD film isn't made so, and its structure may differ.", "known_errors": "An initial-state shift can have the wrong sign beside a defect: in our first 450 or so defects, r²SCAN's hole added 0.4 to 1.0 eV at a hydroxyl, and took 0.3 to 1.0 eV from a metal with trapped electrons, 0.2 ± 0.1 from a hydride's metal and 0.1 ± 0.2 from an O beside a vacancy. Beside a charged defect that was alone, with no free carriers, the shifts would be roughly 0.2 eV higher for each positive charge and lower for each negative one, which can be 100% of them, and that isn't added. The few drawn atoms leave the zero of the shifts with a hole unsure by about 0.04 eV, or 8% of a shift of 0.5 eV. In five defects' cells, a cutoff of 600 eV or four k-points moved r²SCAN's shifts by at most 0.01 eV, or 2% of their mean size. Between gases, such shifts were within about 5% of those of PySCF with all electrons, though each metal had only two or three gases. No larger cell was tried, and no second code has repeated a film.", "lab_check": "Against hydroxyls' measured O 1s shifts in eight crystalline hydroxides and oxyhydroxides, r²SCAN's were 14% (0.16 eV) off on average, mostly too small, which passes our bar of 25%. LAK's and HSE06's were 12% off. In amorphous InGaZnO₄, ZnGa₂O₄ and ZnAl₂O₄, seven separations of O 1s from a metal's line, less the same in that metal's own oxide, were 92% (0.23 eV) off in r²SCAN, which misses that bar, though the sources themselves scatter by 0.1 to 0.3 eV. The shifts of metal–metal bonds in GaSe and InSe had the right sign and were 33% too small, but are too few for a test. No shift at a vacancy or a hydride was checked.", "series": "XPS shifts: added H atoms in amorphous In₂O₃", "cell": {"name": "cell 7, site 91", "atoms_with_no_defect": "In72 O108", "side_Å": 13.59, "film's_density_g/cm³": 6.77}, "charge": "−1", "hydrogen_is": "H on metal", "atoms_within_4_Å_of_the_defect_or_described_below,_by_their_numbers_in_this_cell,_xyz_in_Å": "H 180: 0.00 0.00 0.00; In 10: 0.17 -1.71 -0.13; O 106: -1.97 -0.82 -1.36; O 112: 1.43 -1.49 1.77; O 88: -2.10 1.95 0.53; O 139: -0.16 1.18 2.74; O 89: 0.73 -0.16 -2.95; In 33: -3.08 0.02 0.21; In 7: -1.26 0.69 -2.78; O 91: 2.35 -1.92 -0.85; O 153: -0.40 2.45 -1.95; O 159: 1.43 2.79 0.59; In 34: 1.80 0.35 2.65; O 86: -2.63 -1.24 1.79; In 16: -0.43 3.03 1.60; O 102: 3.11 1.13 -1.41; O 82: -0.08 -3.43 1.09; O 163: 0.01 -3.16 -1.76; In 70: 1.81 2.80 -1.51; In 0: -1.71 -0.10 3.37; In 9: 2.91 -0.69 -2.44", "about_this_form": ["This form came from a search for H on metal, which usually isn't the lowest at this charge: in r²SCAN a hydroxyl beside a metal–metal bond is often lower.", "The film doesn't go back once this defect is undone, so its changes include a lasting rearrangement."], "atoms": [{"line": "O 1s of atom 112", "is": "the most changed O within 4 Å", "neighbours_(and_how_many_O_each_metal_has)": "In at 2.07 Å (5 O), In at 2.12 Å (5 O), In at 2.17 Å (6 O), In at 2.29 Å (5 O)", "from_the_defect_Å": 2.72, "in_the_perfect_film": "In at 2.09 Å (5 O), In at 2.15 Å (5 O), In at 2.19 Å (5 O), In at 2.31 Å (6 O)", "moved_from_there_Å": 0.32, "initial-state_shift_in_r²SCAN_eV": -0.34, "of_which_the_change_from_the_perfect_film_eV": -0.42, "shift_with_the_hole_eV": {"r²SCAN": -0.31, "LAK": -0.37, "HSE06": -0.32}}, {"line": "In 3d of atom 10", "is": "the nearest metal to an H on metal", "neighbours": "O at 2.12, 2.18, 2.29, 2.31 and 2.63 Å; H at 1.72 Å; nearest metal In at 3.38 Å", "from_the_defect_Å": 1.72, "in_the_perfect_film": "O at 2.05, 2.10, 2.15, 2.17 and 2.25 Å; nearest metal In at 3.34 Å", "moved_from_there_Å": 0.1, "initial-state_shift_in_r²SCAN_eV": 0.17, "of_which_the_change_from_the_perfect_film_eV": -0.14, "shift_with_the_hole_eV": {"r²SCAN": -0.01, "LAK": 0.0, "HSE06": -0.07}}], "other_atoms_within_4_Å": {"columns": "the atom (and its neighbours), its distance from the defect in Å, its initial-state shift in r²SCAN, and the change in that from the perfect film, in eV", "rows": ["O 106 (In4, was In3) 2.53 0.06 0.06", "O 88 (In4) 2.91 -0.03 0.22", "O 139 (In3) 2.99 -0.25 0.00", "O 89 (In4) 3.05 -0.05 0.13", "In 33 (5 O) 3.09 -0.04 0.04", "In 7 (6 O) 3.13 0.14 0.24", "O 91 (In4) 3.15 0.14 -0.22", "O 153 (In4) 3.16 -0.24 0.03", "O 159 (In3) 3.19 -0.27 -0.03", "In 34 (5 O) 3.22 0.21 -0.03", "O 86 (In3) 3.41 -0.22 0.06", "In 16 (6 O) 3.45 -0.04 0.16", "O 102 (In3) 3.59 -0.20 0.05", "O 82 (In3) 3.61 -0.19 -0.08", "O 163 (In4) 3.61 0.24 -0.04", "In 70 (6 O) 3.66 0.12 0.08", "In 0 (4 O) 3.78 0.30 0.01", "In 9 (6 O) 3.86 -0.11 0.10"]}, "initial-state_shifts_in_r²SCAN_of_the_cell's_108_O": {"mean_change_from_the_perfect_film_of_the_12_within_4_Å_eV": -0.02, "greatest_eV": {"here": 0.65, "at_the_same_sites_in_the_perfect_film": 0.82}, "number_over_+0.8_eV": {"here": 0, "at_the_same_sites_in_the_perfect_film": 1}}, "rough_addition_to_the_shifts_beside_the_defect_if_it_were_alone,_with_no_background_or_free_carriers,_as_a_point_charge_in_the_film's_calculated_static_permittivity_eV": -0.15, "mean_seconds_for_one_hole_on_16_vCPUs,_with_the_last_two_starting_from_r²SCAN's_orbitals": {"the start in PBEsol": 311, "r²SCAN": 488, "LAK": 696, "HSE06": 2766}, "run_times": ["r²SCAN ground state, with core levels and field gradients, in VASP, 2 runs (180 to 181 atoms): 495 to 506 s each on 16 vCPUs (AMD EPYC, Intel Xeon).", "single points with a core hole in r²SCAN, then LAK, then HSE06, in VASP, 2 runs (181 atoms): 3,415 to 5,109 s each on 16 vCPUs (AMD EPYC).", "LAK ground state, with core levels and field gradients, in VASP (181 atoms): 766 s on 16 vCPUs (AMD EPYC).", "HSE06 ground state, with core levels and field gradients, in VASP (181 atoms): 1,979 s on 16 vCPUs (AMD EPYC)."]}